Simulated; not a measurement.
{"formula": "Ni3AuN", "space_group": "Pmmm", "property": "optical response and colour of a metal", "method": {"name": "r²SCAN", "program": "dft", "known_error": "In our tests on 21 metals, its reflectance near 633 nm missed the measured one by 4 percentage points in the median, but by 19 to 28 in copper, TiN and AuAl₂, and in an earlier test by 38 in VN."}, "notes": ["The spectrum is that of independent particles, without local fields or spin–orbit coupling. The free electrons' damping isn't calculated, but taken as 0.1 eV. The transitions between bands are smeared by 0.1 eV, and their lifetimes, which would smooth peaks and dips, are left out.", "A reflectance is a flat surface's at normal incidence, and the colour is that of its mirror reflection in daylight. They and ε are means over polarisations. The film is free-standing and has that mean ε, and the sunlight is AM1.5G. The sphere is far smaller than the wavelength, and a value for a range is a mean over photon energy.", "r²SCAN puts the filled d bands of Au too high, so any transitions from them begin too low, in a true metal by some tenths of an eV.", "The lowest plasmon is taken as the first energy at which ε₁ rises through zero with an ε₂ under 2, or under 5 if that zero is sharp."], "values": {"unscreened_plasma_energy_of_free_electrons_eV": 3.74, "least_unscreened_plasma_energy_over_polarisations_eV": 3.33, "polarisation_of_plasmon_and_onset": "along b", "lowest_plasmon_eV": null, "interband_onset_eV": null, "reflectance_percent": {"450 nm": 48, "550 nm": 52, "633 nm": 57, "650 nm": 58}, "permittivity_at_633_nm": {"ε1": -5.7, "ε2": 19}, "interband_ε2": {"0.5 eV": 40, "0.75 eV": 54, "1 eV": 46, "1.25 eV": 34, "1.5 eV": 27, "2 eV": 18, "3 eV": 13, "5 eV": 6.3}, "plasmonic_quality_−ε1/ε2_at_633_nm": 0.3, "colour_CIELAB": {"L*": 77, "a*": 2, "b*": 4, "C*": 5}, "sunlight_absorbed_by_an_opaque_piece_percent": 41, "daylight_through_a_10_nm_film_percent": 29, "width_of_hyperbolic_range_eV": 0.0, "absorption_of_a_small_sphere_in_water_um2_per_um3": {"400 to 700 nm": 17, "700 to 1350 nm": 4.7}, "mean_interband_ε2_from_800_to_2500_nm": 41}, "structure": {"cell": {"a": 2.819, "b": 3.674, "c": 5.401}, "sites": [["Ni", "1a", 0, 0, 0], ["Ni", "2t", 0.5, 0.5, 0.2393], ["Au", "1c", 0, 0, 0.5], ["N", "1e", 0, 0.5, 0]], "relaxed_in": "r²SCAN", "starting_structure": "a calculated one from the Alexandria database"}, "ground_state": {"method": "r²SCAN", "program": "dft", "energy_above_hull_meV_per_atom": 94, "magnetic_order": "none"}, "notes_on_the_results": {"notes": ["The free electrons' plasma energy is 3.74 eV (3.3 along a, 4.3 along b and 3.5 along c). The plasmon is given for light polarised along b, where the crystal conducts best. That polarisation's ε₁ first rises through zero at 0.66 eV, but with an ε₂ of 48 that is too damped to count as a plasmon. That polarisation has no plasmon up to 24 eV.", "Up to 8 eV, the mean ε₂ of the transitions between bands has a local peak of 54 at 0.8 eV. For light polarised along b, the ε₂ of the transitions between bands is already over 1 at 0.3 eV, the lowest energy that is looked at, so no onset is given.", "At 633 nm, by axis, ε is −11 + 31i along a, −3.1 + 13i along b and −2.7 + 12i along c. Depending on the polarisation, it reflects 68% along a, 52% along b and 50% along c, a contrast of 17 points by the unrounded values.", "The absorption of a small sphere of it in water has no strong, clear peak between 0.5 and 5 eV, but rises to 69 μm² per μm³ by 5 eV. The sphere's plasmon needs ε₁ near −3.5 and a small ε₂.", "From 2.11 eV to 3.44 eV, ε₁ is negative for one polarisation and positive for another, and that is the widest of several such stretches. But to count as hyperbolic it has to be larger in size than ε₂ in both, and no such range is 0.05 eV wide. Within that stretch it comes nearest at 2.80 eV, where ε is −4.8 + 12i along a, 2.1 + 16i along b and 3.3 + 12i along c.", "The remaining notes are on the crystal's structure and ground state.", "The crystal lies 94 meV per atom above another structure of this formula, one built by analogy with a form of Ni₃CuN, in space group Pm-3m."]}, "run_times": {"this_property": ["r²SCAN single point with independent-particle optics (5 atoms, 1,056 k-points, 528-point k-mesh for the optics, 75 bands, k·p interpolation between the k-points): 64 s on 4 vCPUs (Intel Xeon)."]}}